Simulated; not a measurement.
{"formula": "Sr4MgTi3O12", "space_group": "Im-3m", "property": "plasma frequency and Fermi velocity", "method": {"name": "r²SCAN", "program": "The DFT code and BoltzTraP2 26.3.1", "known_error": "In our tests on 28 metals, its plasma frequencies missed the measured ones by 13% in the median and were mostly too high, most of all in the magnets Fe and FeSn, at 1.7 and 2.6 times the measured."}, "notes": ["BoltzTraP2 interpolated the bands from 220 irreducible k-points. The sums over the Fermi surface are at 300 K, without spin–orbit coupling. The plasma frequency is Drude's, unscreened. All electrons are taken to have one mean free path λ, which isn't calculated. Correlations that make electrons heavier are left out.", "These are the figures of the magnetic order that is given, and can change much with that order.", "The remaining notes are on the crystal's structure and ground state.", "r²SCAN can give a metal moments that are too large, or that the real one lacks, and can choose the wrong order."], "caution": "The crystal's structure or ground state is in some doubt; see the notes after the results.", "values": {"plasma_frequency_eV": 2.04, "rms_fermi_velocity_1e5_m_per_s": 2.42, "resistivity_times_mean_free_path_1e-16_ohm_m2": 30.5, "spin_polarisation_of_current_percent": -100}, "structure": {"cell": {"a": 7.869}, "sites": [["Sr", "8c", 0.25, 0.25, 0.25], ["Mg", "2a", 0, 0, 0], ["Ti", "6b", 0, 0.5, 0.5], ["O", "12d", 0.25, 0, 0.5], ["O", "12e", 0.2584, 0, 0]], "relaxed_in": "r²SCAN", "starting_structure": "a calculated one from the Alexandria database"}, "ground_state": {"method": "r²SCAN", "program": "dft", "energy_above_hull_meV_per_atom": 81, "magnetic_order": "ferromagnetic", "kind_of_order_is_decided_in_this_method": false}, "notes_on_the_results": {"notes": ["The mean plasma frequency is 0.09 eV for the majority spin and 2.04 eV for the minority spin, which add in squares. In these sums the two spins have 0.01 and 0.33 states per eV and atom, with root-mean-square velocities of 0.82 and 2.43 × 10⁵ m/s. With one relaxation time, the current's spin polarisation is 100%, in favour of the minority spin.", "The remaining notes are on the crystal's structure and ground state.", "The magnetic order is undecided, since a rougher run with opposed spins, which are slight within the atomic spheres, ended near or below parallel spins and wasn't followed up.", "The ground state's Fermi level lies about 0.4 eV below a gap of about 2.8 eV, with 2 holes between them for every 20 atoms. The crystal's carriers and moments are those of holes in its anions' p bands. A functional without exact exchange spreads such holes too far, and so can a hybrid on the same symmetric structure. A real crystal would probably trap them, on single anions or in bonds between two, and not be a magnetic metal."]}, "run_times": {"this_property": ["r²SCAN single point with band energies, 7 runs (20 atoms, 8×8×8 k-mesh, spin-polarised): from 11 s (bands at 47 k-points) to 58 s (bands at 320 k-points) on 16 vCPUs (AMD EPYC), summing to 3.9 min.", "BoltzTraP2, band interpolation and Boltzmann transport, 4 runs (20 atoms, 17 bands): from 5 s (20 irreducible k-points) to 7 s (220 irreducible k-points) on 4 vCPUs (Intel Xeon), summing to 23 s.", "Together these used 63 vCPU-minutes."]}}